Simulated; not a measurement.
{"formula": "MgSb2", "space_group": "Immm", "property": "plasma frequency and Fermi velocity", "method": {"name": "r²SCAN+rVV10", "program": "The DFT code and BoltzTraP2 26.3.1", "known_error": "In our tests on 28 metals, its plasma frequencies missed the measured ones by 13% in the median and were mostly too high, most of all in the magnets Fe and FeSn, at 1.7 and 2.6 times the measured."}, "notes": ["BoltzTraP2 interpolated the bands from 12073 irreducible k-points. The sums over the Fermi surface are at 300 K, without spin–orbit coupling. The plasma frequency is Drude's, unscreened. All electrons are taken to have one mean free path λ, which isn't calculated. Correlations that make electrons heavier are left out."], "caution": "Some of these results are doubtful; see the notes after them.", "structure": {"cell": {"a": 5.345, "b": 5.959, "c": 9.741}, "sites": [["Mg", "4i", 0, 0, 0.3291], ["Sb", "2a", 0, 0, 0], ["Sb", "2d", 0.5, 0, 0.5], ["Sb", "4j", 0.5, 0, 0.1701]], "relaxed_in": "r²SCAN+rVV10", "starting_structure": "a calculated one from the Alexandria database"}, "values": {"plasma_frequency_eV": 5.41, "rms_fermi_velocity_1e5_m_per_s": 8.67, "resistivity_times_mean_free_path_1e-16_ohm_m2": 16.3, "lowest_plasma_frequency_eV": 4.84, "highest_plasma_frequency_eV": 6.34, "resistivity_times_mean_free_path_along_best_axis_1e-16_ohm_m2": 12.6, "resistivity_times_mean_free_path_along_worst_axis_1e-16_ohm_m2": 19.5}, "ground_state": {"method": "r²SCAN+rVV10", "program": "dft", "energy_above_hull_meV_per_atom": 140, "magnetic_order": "none"}, "notes_on_the_results": {"notes": ["The plasma frequency is 6.34 eV along c, 4.92 along a and 4.84 along b, with a root mean square of 5.41. On their own k-mesh, these sums have 0.39 states per eV and atom at the Fermi level.", "The resistivity times λ is 12.6 × 10⁻¹⁶ Ω m² along c, 18.6 along a and 19.5 along b, with a harmonic mean of 16.3.", "These figures aren't quite converged: between the two densest k-meshes that were used, the lowest, the middle and the highest plasma frequency differ by 0.32, 0.00 and 0.03 eV, and their root mean square by 2%.", "The remaining notes are on the crystal's structure and ground state.", "The crystal's relaxation began in space group C2/m with 6 atoms in the primitive cell, and ended within 0.03 Å of the higher symmetry of space group Immm.", "Another structure of this formula, one built by analogy with a form of BaSb₂, in space group P2_1/m, lies 14 meV per atom below the crystal."]}, "run_times": {"this_property": ["r²SCAN+rVV10 single point with band energies (6 atoms, 300 k-points, bands at 102 k-points): 26 s on 4 vCPUs (AMD EPYC).", "r²SCAN+rVV10 single point with band energies, 14 runs (6 atoms, 300 k-points): from 9 s (bands at 320 k-points) to 38 s (bands at 3,018 k-points) on 16 vCPUs (AMD EPYC), summing to 5.3 min.", "BoltzTraP2, band interpolation and Boltzmann transport, 4 runs (6 atoms, 5 bands): from 11 s (231 irreducible k-points) to 27 s (1,586 irreducible k-points) on 4 vCPUs (AMD EPYC), summing to 62 s.", "BoltzTraP2, band interpolation and Boltzmann transport, 2 runs (6 atoms, 5 bands): 73 s (4,426 irreducible k-points) and 10 min (12,073 irreducible k-points) on 32 vCPUs (AMD EPYC).", "Together these used 7.6 vCPU-hours."]}}